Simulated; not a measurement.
{"formula": "PtS", "space_group": "P4_2/m", "property": "relaxed structure and formation energy", "method": {"name": "r²SCAN", "program": "our DFT code", "known_error": "On compounds other than oxides and halides in our tests, it missed measured formation enthalpies by 0.06 eV per atom and volumes by 1.6% on average. Its competing phases and elements may have used one too. Put on one zero, their energies agreed within 0.13 meV per atom in nine of ten, but about one magnetic run in fifty ended in another state."}, "notes": ["A learned potential took the relaxation's first steps, and DFT finished it. No distortion of lower symmetry was looked for, except any that an order of spins or orbitals brings, so the crystal may be unstable against one.", "The values with spin–orbit coupling rest on a further run, with no atom moved. All the others leave it out. In our tests on six compounds, our DFT code and VASP differed by 0.01 eV per atom on average in the coupling's effect on the formation energy.", "The hull is built from a list of measured and predicted phases of these elements, in the same method. Most of those were relaxed by a learned potential and then loosely by DFT, which in a few left the potential's cell as it was.", "In our tests the cohesive energies of 22 transition metals missed by 0.4 eV per atom on average, and a compound carries its elements' errors in proportion.", "A label such as Pt1 counts that element's sites, in the structure's order.", "The formation energy is relative to fcc Pt and orthorhombic S₈.", "A real form can lie above another if it is made at high pressure or temperature. DFT can also misrank two forms, as r²SCAN puts rutile above anatase, and hcp Co above bcc."], "caution": "Some of these results are doubtful; see the notes after them.", "structure": {"cell": {"a": 6.45, "c": 6.616}, "sites": [["Pt", "2c", 0, 0.5, 0], ["Pt", "2e", 0, 0, 0.25], ["Pt", "4j", 0.4709, 0.2556, 0], ["S", "8k", 0.1937, 0.3072, 0.2269]], "relaxed_in": "r²SCAN", "before_relaxation": {"source": "a calculated one from the Materials Project", "space_group": "P4_2/m", "cell": {"a": 6.452, "c": 6.619}, "sites": [["Pt", "2c", 0, 0.5, 0], ["Pt", "2e", 0, 0, 0.25], ["Pt", "4j", 0.4715, 0.2559, 0], ["S", "8k", 0.194, 0.3071, 0.2267]]}}, "values": {"formation_energy_eV_per_atom": -0.51, "energy_above_hull_meV_per_atom": 36, "cohesive_energy_eV_per_atom": 4.83, "band_gap_eV": 0.46, "gap_is_direct": false, "least_direct_gap_eV": 0.54, "density_g_per_cm3": 10.96, "volume_Å3_per_atom": 17.2, "magnetic_order": "none", "formation_energy_with_spin_orbit_eV_per_atom": -0.479, "band_gap_with_spin_orbit_eV": 0.39, "least_direct_gap_with_spin_orbit_eV": 0.39, "dimensions_of_bonding": 3, "is_polar": false, "nearest_neighbours_Å": {"Pt–S": 2.32}, "neighbours": {"Pt1": "4 S at 2.32 Å [PtS₄ square, angles 81 to 99°]", "Pt2": "4 S at 2.35 Å [PtS₄ square]", "Pt3": "4 S (2 at 2.34 and 2 at 2.36 Å) [PtS₄ square, angles 79 to 101°]", "S": "4 Pt at 2.32 to 2.36 Å"}, "shortest_distances_of_other_pairs_Å": {"Pt–Pt": 3.17}, "lowest_mixture_of_other_formulas": [{"formula": "Pt5S4", "space_group": "P2_1/c", "share_of_atoms": 0.75, "formation_energy_eV_per_atom": -0.412, "structure_is_by_analogy": true}, {"formula": "PtS2", "space_group": "P-3m1", "share_of_atoms": 0.25, "formation_energy_eV_per_atom": -0.45, "structure_is_from": "the Materials Project"}], "energy_above_that_mixture_meV_per_atom": -89}, "measured": ["Measured on PtS (tetragonal, B17, P42/mmc): band gap 0.64 eV (polycrystal, thermal gap, p-type).", "Measured on PtS (P42/mmc): band gap 0.64 eV (thermal gap).", "Measured on PtS (P42/mmc): cohesive energy 4.77 eV per atom (heats of formation).", "Measured on PtS (P42/mmc): cohesive energy 921 kJ/mol (heats of formation).", "Measured on PtS (P42/mmc): cohesive energy 4.83 eV per atom.", "Measured on PtS (cooperite, P42/mmc): density 10.254 g/cm³ (298 K, X-ray diffraction).", "Measured on PtS (cooperite, tetragonal, P42/mmc): density 10.04 g/cm³.", "Measured on PtS (cooperite, P42/mmc): formation enthalpy -82.4 kJ/mol, or -0.427 eV/atom (298.15 K).", "Measured on PtS (cooperite, P42/mmc): formation enthalpy -81.6 kJ/mol.", "Measured on PtS (P42/mmc): optical gap 0.8 eV (300 K, direct).", "Measured on PtS (tetragonal, B17, P42/mmc): optical gap 0.8 eV (polycrystal).", "Measured on PtS (P42/mmc): volume 18.36 Å³/atom (diffraction)."], "notes_on_the_results": {"notes": ["With a gap as narrow as this crystal's, r²SCAN can put the wrong valley lowest, as it does in Ge.", "Through its 4 S, Pt1 shares edges with 2 Pt, and corners with 8 Pt (Pt–S–Pt 102 to 105°). Through its 4 S, Pt2 shares corners with 12 Pt (Pt–S–Pt 102 to 124°). Through its 4 S, Pt3 shares an edge with 1 Pt, and corners with 10 Pt (Pt–S–Pt 105 to 124°).", "The crystal lies 36 meV per atom above another structure of this formula, a measured one (COD 1011334) in space group P4_2/mmc. That structure has a formation energy of −0.546 eV per atom and 18.7 Å³ per atom, and is listed with 4 atoms in its primitive cell. On its own mesh of k-points, that structure's gap is 0.9 eV in r²SCAN (a full calculation, which looks between those k-points, may find it up to 1 eV narrower, or closed).", "The relaxed crystal is itself among the listed phases, one from the Materials Project, and the Materials Project or the COD lists a sample in its space group.", "No moments survive from a start with parallel spins.", "The band gap is indirect, from Z to Γ. The least direct gap lies at Γ.", "In r²SCAN, a gap as narrow as this crystal's is often half the real one, or less."]}, "run_times": {"relaxation_and_ground_state": ["Our DFT code, r²SCAN single point (16 atoms, 36 k-points, spin-polarised): 3 s on one H100 GPU.", "Our DFT code, r²SCAN single point, 2 runs (16 atoms): 4 s (48 k-points) and 12 s (128 k-points) on 4 vCPUs (AMD EPYC 9R45).", "Our DFT code, r²SCAN relaxation (16 atoms, 96 k-points, 5 steps): 3 s on one H100 GPU.", "Our DFT code, r²SCAN single point with band energies, 2 runs (16 atoms, 96 k-points): 20 s (bands at 87 k-points) and 30 s (bands at 11 k-points) on 4 vCPUs.", "Our DFT code, r²SCAN+SOC single point with band energies (16 atoms, 48 k-points, bands at 11 k-points): 34 s on 4 vCPUs (Intel Xeon Platinum 8488C).", "Together these used 6.7 vCPU-minutes and 6 s of an H100."]}}